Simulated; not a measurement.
{"formula": "NaHoCdCl6", "space_group": "P-31c", "property": "effective masses", "method": {"name": "r²SCAN+rVV10 without spin–orbit coupling or phonons, as the bare bands' conductivity masses, averaged over each edge's carriers at 300 K", "program": "Our DFT code and BoltzTraP2 26.3.1"}, "notes": ["A carrier's mass is the harmonic mean over directions.", "The distance to the next band is the least at one k-point, among the states within 0.1 eV of the edge.", "Real 4f levels, which are left out, can lie within the gap, and then take the place of a band edge.", "The remaining notes are on the crystal's structure and ground state.", "Ho is calculated as trivalent, with its 4f electrons held in the core, so their moment and levels are left out. Its PAW file is pslibrary's, regenerated with an added f projector that was set by agreement with VASP.", "The gap in r²SCAN+rVV10 is usually too narrow, but the 4f levels that are left out, above all Pr's and Tb's, can really lie inside a wide gap, and make the real one narrower still."], "caution": "Some of these results are doubtful; see the notes after them.", "values": {"electron_mass_mₑ": 0.77, "electron_masses_by_direction_mₑ": {"in the ab plane": 0.63, "along c": 1.4}, "electron_density_of_states_mass_mₑ": 0.74, "effective_density_of_conduction_states_at_300_K_per_cm3": 1.6e+19, "conduction_bottom_at": "Γ", "distance_to_the_next_conduction_band_eV": 0.06, "hole_mass_mₑ": 7.9, "hole_masses_by_direction_mₑ": {"in the ab plane": 12, "along c": 4.6}, "hole_density_of_states_mass_mₑ": 16, "effective_density_of_valence_states_at_300_K_per_cm3": 1.6e+21, "valence_top_at": "Γ", "distance_to_the_next_valence_band_eV": 0.0}, "structure": {"cell": {"a": 6.674, "c": 12.105}, "sites": [["Na", "2b", 0, 0, 0], ["Ho", "2c", "1/3", "2/3", 0.25], ["Cd", "2d", "2/3", "1/3", 0.25], ["Cl", "12i", 0.0009, 0.3502, 0.1279]], "relaxed_in": "r²SCAN+rVV10", "starting_structure": "a calculated one from the Alexandria database"}, "ground_state": {"method": "r²SCAN+rVV10", "program": "our DFT code", "energy_above_hull_meV_per_atom": 6, "magnetic_order_without_4f_moments": "none"}, "notes_on_the_results": {"notes": ["A check of the slopes at some points suggests that the interpolation makes the holes about 8% too heavy."], "on_the_method": {"known_error": "We have no test on bands as narrow as its holes', whose masses depend strongly on the functional, and whose real carriers often hop as small polarons."}}, "run_times": {"this_property": ["Our DFT code, r²SCAN+rVV10 single point with band energies, 5 runs (18 atoms, 32 k-points): from 9 s (bands at 24 k-points) to 24 s (bands at 137 k-points) on 16 vCPUs, summing to 81 s.", "Our DFT code, r²SCAN+rVV10 single point with band energies (18 atoms, 32 k-points, bands at 1 k-point): 15 s on 4 vCPUs (Intel Xeon).", "BoltzTraP2, band interpolation and Boltzmann transport (18 atoms, 16 bands, 322 irreducible k-points): 8 s on 4 vCPUs (AMD EPYC).", "Together these used 23 vCPU-minutes."]}}